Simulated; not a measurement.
{"formula": "Ti3Pt2Ga", "space_group": "P4/mmm", "property": "electric field gradients and quadrupole couplings", "method": {"name": "r²SCAN", "program": "dft", "known_error": "These runs use the DFT code's usual PAW data, as the ground state did."}, "notes": ["The gradients are for atoms at rest. Vzz is the tensor's principal value of largest size. A coupling is the size of eQVzz/h, for the isotope's tabulated quadrupole moment Q (Stone, IAEA, INDC(NDS)-0833, 2021). A site's number counts its element's sites in the structure's order.", "Spin–orbit coupling is left out, which can move the gradients at and beside Pt. In our tests it moved some heavy elements' by next to nothing, and Bi's in Bi₂Se₃ by over half.", "We haven't compared a gradient at Pt with measurement, so the known error doesn't cover it.", "The gradients are those of the magnetic state, whose order, uneven filling of the orbitals or slight distortion can give a site a gradient or an asymmetry that the structure's symmetry forbids. Where it makes a site's atoms differ, the largest is given. An NQR line leaves out the hyperfine field of that order, which would split it.", "The remaining notes are on the crystal's structure and ground state.", "r²SCAN can give a metal moments that are too large, or that the real one lacks, and can choose the wrong order."], "caution": "Some of these results are doubtful; see the notes after them.", "values": {"sites": {"Ti1": {"Vzz_1e21_V_per_m2": 0.46, "asymmetry": 0.0, "isotope": "49Ti", "quadrupole_coupling_size_MHz": 2.75, "highest_NQR_line_MHz": 0.59}, "Ti2": {"Vzz_1e21_V_per_m2": 0.76, "asymmetry": 0.0, "isotope": "49Ti", "quadrupole_coupling_size_MHz": 4.54, "highest_NQR_line_MHz": 0.973}, "Pt": {"Vzz_1e21_V_per_m2": -9.56, "asymmetry": 0.0, "Vzz_axis": "along c"}, "Ga": {"Vzz_1e21_V_per_m2": -9.11, "asymmetry": 0.0, "isotope": "69Ga", "quadrupole_coupling_size_MHz": 37.7, "highest_NQR_line_MHz": 18.8}}}, "structure": {"cell": {"a": 2.817, "c": 11.719}, "sites": [["Ti", "1a", 0, 0, 0], ["Ti", "2g", 0, 0, 0.3293], ["Pt", "2h", 0.5, 0.5, 0.1657], ["Ga", "1d", 0.5, 0.5, 0.5]], "relaxed_in": "r²SCAN", "starting_structure": "a calculated one from the Alexandria database"}, "ground_state": {"method": "r²SCAN", "program": "dft", "energy_above_hull_meV_per_atom": 30, "magnetic_order": "antiferromagnetic", "kind_of_order_is_decided_in_this_method": false}, "notes_on_the_results": {"notes": ["By Löwdin's projections in the DFT code, Pt's d orbitals hold 8.89 electrons, and dxy + dx²−y² − (dxz + dyz)/2 − dz² is −0.02, with z along the axis of Vzz. These counts move charge from anions to cations, so they compare only between sites with like neighbours, and to about 0.03 electron. A positive imbalance makes Vzz more positive, but uneven p orbitals, which aren't counted, often outweigh it.", "The gradient at Pt is what is left of large parts that cancel.", "At Ti1, Ti2 and Ga, a coarser mesh of k-points may change the gradient by up to a quarter, or by 0.04 × 10²¹ V/m² where it is small.", "The remaining notes are on the crystal's structure and ground state.", "The magnetic order is undecided, since the lowest states are too close to rank with confidence."]}, "run_times": {"this_property": ["r²SCAN single point with electric field gradients (12 atoms, 1,024 k-points, spin-polarised): 3.0 min on 4 vCPUs (Intel Xeon).", "r²SCAN single point with electric field gradients on a coarser k-mesh as a check (12 atoms, 676 k-points, spin-polarised): 1.8 min on 4 vCPUs (Intel Xeon).", "r²SCAN single point (12 atoms, 1,024 k-points, spin-polarised): 40 s on 16 vCPUs (AMD EPYC).", "Together these used 30 vCPU-minutes."]}}